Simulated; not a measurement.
{"formula": "Cs2ReO2S2", "space_group": "C2/c", "property": "refractive index and optical absorption", "method": {"name": "r²SCAN+rVV10 by independent particles, moved to HSE06's gap, without excitons, local fields, phonons or spin–orbit coupling", "program": "dft", "known_error": "We have no test on magnets, and in our tests on 54 other crystals with direct gaps over 1.2 eV, it missed the refractive index measured below the gap by 3% on average."}, "notes": ["Spin–orbit coupling, which is left out, may change the gap and this spectrum.", "The onsets share the error of HSE06's gap. We have no test on such magnets, and in our tests on 44 magnetic insulators of 3d metals HSE06 missed the measured gap by 0.7 eV on average.", "The remaining notes are on the crystal's structure and ground state.", "r²SCAN+rVV10 can choose the wrong magnetic order, or give one to a crystal that really has none."], "caution": "Some of these results are doubtful; see the notes after them.", "values": {"refractive_index_at_long_wavelengths": 2.06, "electronic_permittivity": 4.27, "refractive_index_at_589_nm": 1.5, "refractive_index_at_589_nm_by_polarisation": {"at 3° from c": 1.19, "along b": 1.39, "nearly perpendicular to the bc plane": 1.92}, "birefringence_at_long_wavelengths": 0.254, "birefringence_at_589_nm": 0.734, "abbe_number": null, "onset_of_direct_absorption_at_1_per_μm_eV": 1.8, "onset_above_band_gap_eV": 0.11, "onset_of_direct_absorption_at_10_per_μm_eV": 1.98, "direct_absorption_at_589_nm_per_μm": 12, "efficiency_of_an_ideal_solar_cell_0.5_μm_thick_by_direct_absorption_percent": 14.4}, "structure": {"cell": {"a": 11.636, "b": 7.65, "c": 9.421, "beta": 115.37}, "sites": [["Cs", "8f", 0.1925, 0.0558, 0.3369], ["Re", "4e", 0, 0.5663, 0.25], ["O", "8f", 0.1455, 0.4555, 0.3213], ["S", "8f", 0.0064, 0.2548, 0.9383]], "relaxed_in": "r²SCAN+rVV10", "starting_structure": "a calculated one, made by putting other elements into a structure from the Materials Project or the Crystallography Open Database and relaxing it with the learned potential PET-OMat"}, "ground_state": {"method": "r²SCAN+rVV10", "program": "dft", "energy_above_hull_meV_per_atom": 47, "magnetic_order": "antiferromagnetic"}, "notes_on_the_results": {"notes": ["Every transition is moved up by 0.98 eV, which makes the least direct gap 1.77 eV, as in HSE06. The band gap in HSE06 is 1.69 eV, and without phonons nothing is absorbed between the two.", "The transition across r²SCAN+rVV10's least direct gap is forbidden or nearly so: its Kane energy 2|p|²/m is under 0.01 eV. The first transition at that point whose mean Kane energy is 1 eV or more lies 2.11 eV higher.", "The polarisations' onsets lie close together: their spread, from where one reaches 1 per μm to where all do, is 0.04 eV.", "Up to 9 eV, the mean ε₂, smoothed by 0.1 eV, has 9 peaks, of which the lowest in energy and the most prominent are 2.2 at 2.0 eV, 3.4 at 3.7 eV, 4.3 at 4.5 eV and 5.7 at 7.5 eV.", "Light of 589 nm lies above the direct gap, so the index there is the real part of a complex one, which we haven't tested and which can change fast with the wavelength. The mean index doesn't rise from 656 nm to 486, where it is 2.38 and 2.13, so it has no Abbe number.", "The mean indices, the absorption, its onsets and the efficiency are from n and k averaged over the three principal polarisations, whose permittivities are the eigenvalues of the complex tensor. The electronic permittivity is the mean of those eigenvalues in the static limit, and so needn't be the mean index squared. At 589 nm the three polarisations have indices of 1.19, 1.39 and 1.92, and coefficients 4πk/λ of 16, 19 and 1.5 per μm. Where the polarisations differ much, a real film or powder can be far from their mean, depending on its grains' size and orientation.", "Sunlight (AM1.5G) offers 22.8 mA/cm² above the band gap of 1.69 eV, of which a film 500 nm thick on a mirror, with no reflection at its front, absorbs 11.4 by direct transitions. With only the radiative loss of a perfect absorber with that gap, a film's efficiency would be 14.4%. That is as uncertain as the absorption near the edge.", "The shift exceeds the gap that it corrects, so the strength of the absorption near the edge is uncertain. Where that absorption is strong, the index is uncertain too, even at long wavelengths. In a magnet one shift for all transitions is crude, and those within an ion's own shell, which colour many such crystals, are missing. If p, d or f levels of Re form a band edge, spin–orbit coupling mixes them, which can brighten a weak or forbidden transition, though not one that parity forbids.", "The remaining notes are on the crystal's structure and ground state.", "Where a spin is spread over several atoms, as here, the gap in r²SCAN+rVV10 was typically about half of HSE06's in our tests."]}, "run_times": {"this_property": ["HSE06 single point with band energies (28 atoms, 12 k-points, bands at 7 k-points, spin-polarised): 2.2 min on 32 vCPUs (Intel Xeon).", "r²SCAN+rVV10 single point with independent-particle optics (28 atoms, 60 k-points, 30-point k-mesh for the optics, 269 bands, k·p interpolation between the k-points, spin-polarised): 2.3 min on 16 vCPUs (Intel Xeon).", "r²SCAN+rVV10 single point with independent-particle optics (28 atoms, 60 k-points, 1 k-point for the optics, 63 empty bands, spin-polarised): 81 s on 16 vCPUs (Intel Xeon).", "Together these used 2.1 vCPU-hours."]}}